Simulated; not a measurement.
{"formula": "Li2AuIn", "space_group": "F-43m", "property": "relaxed structure and formation energy", "method": {"name": "r²SCAN", "program": "our DFT code", "known_error": "On alloys and other crystals with few anions or none in our tests, it missed measured formation enthalpies by 0.05 eV per atom and volumes by 1.5% on average. Its competing phases and elements may have used one too. Put on one zero, their energies agreed within 0.13 meV per atom in nine of ten, but about one magnetic run in fifty ended in another state."}, "notes": ["A learned potential took the relaxation's first steps, and DFT finished it. No distortion of lower symmetry was looked for, except any that an order of spins or orbitals brings, so the crystal may be unstable against one.", "The values with spin–orbit coupling rest on a further run, with no atom moved. All the others leave it out. In our tests on six compounds, our DFT code and VASP differed by 0.01 eV per atom on average in the coupling's effect on the formation energy.", "The hull is built from a list of measured and predicted phases of these elements, in the same method. Most of those were relaxed by a learned potential and then loosely by DFT, which in a few left the potential's cell as it was.", "In our tests the cohesive energies of 22 transition metals missed by 0.4 eV per atom on average, and a compound carries its elements' errors in proportion.", "The states at the Fermi level are averaged over about 0.1 eV.", "A label such as Li1 counts that element's sites, in the structure's order.", "The formation energy is relative to bcc Li, fcc Au and tetragonal In."], "structure": {"cell": {"a": 6.478}, "sites": [["Li", "4a", 0, 0, 0], ["Li", "4c", 0.25, 0.25, 0.25], ["Au", "4b", 0.5, 0.5, 0.5], ["In", "4d", 0.75, 0.75, 0.75]], "relaxed_in": "r²SCAN", "before_relaxation": {"source": "a measured one from the Crystallography Open Database", "space_group": "F-43m", "cell": {"a": 6.466}, "sites": [["Li", "4a", 0, 0, 0], ["Li", "4c", 0.25, 0.25, 0.25], ["Au", "4b", 0.5, 0.5, 0.5], ["In", "4d", 0.75, 0.75, 0.75]]}}, "values": {"formation_energy_eV_per_atom": -0.522, "energy_above_hull_meV_per_atom": 0, "cohesive_energy_eV_per_atom": 2.77, "band_gap_eV": 0.0, "states_at_fermi_level_per_eV_per_atom": 0.29, "unenhanced_sommerfeld_coefficient_mJ_per_K2_per_mol_of_atoms": 0.69, "density_g_per_cm3": 7.96, "volume_Å3_per_atom": 16.99, "magnetic_order": "none", "formation_energy_with_spin_orbit_eV_per_atom": -0.534, "band_gap_with_spin_orbit_eV": 0.0, "states_at_fermi_level_with_spin_orbit_per_eV_per_atom": 0.29, "dimensions_of_bonding": 3, "is_polar": false, "nearest_neighbours_Å": {"Au–In": 2.81, "Li–Au": 2.81, "Li–Li": 2.81}, "neighbours": {"Li1": "4 Li at 2.81 Å, 4 In at 2.81 Å and 6 Au at 3.24 Å", "Li2": "4 Li at 2.81 Å, 4 Au at 2.81 Å and 6 In at 3.24 Å", "Au": "10 Li (4 at 2.81 and 6 at 3.24 Å) and 4 In at 2.81 Å", "In": "4 Au at 2.81 Å and 10 Li (4 at 2.81 and 6 at 3.24 Å)"}, "lowest_mixture_of_other_formulas": [{"formula": "Li4AuIn3", "space_group": "P-4m2", "share_of_atoms": 0.667, "formation_energy_eV_per_atom": -0.461, "structure_is_by_analogy": true}, {"formula": "LiAu", "space_group": "Pm-3m", "share_of_atoms": 0.333, "formation_energy_eV_per_atom": -0.531, "structure_is_from": "the Materials Project"}], "energy_above_that_mixture_meV_per_atom": -38}, "measured": ["Measured at an unlisted temperature: a = 6.466 Å (Zeitschrift für Metallkunde 59, 47, 1968; COD 1510190). The relaxed volume is 0.6% larger.", "Measured: volume 16.90 Å³/atom (diffraction)."], "notes_on_the_results": {"notes": ["Learned potentials relaxed some other structures of this formula and put them higher, and DFT didn't calculate them. The nearest is in space group Fm-3m, and is estimated to lie about 65 meV per atom higher.", "The relaxed crystal is itself among the listed phases, one from the Materials Project, and the Materials Project or the COD lists a sample in its space group.", "No moments survive from a start with parallel spins."]}, "run_times": {"relaxation_and_ground_state": ["Our DFT code, r²SCAN single point, 3 runs (4 atoms): from 5 s (8×8×8 k-mesh, spin-polarised, light settings) to 6 s (5×5×5 k-mesh, spin-polarised) on 4 vCPUs (AMD EPYC), summing to 16 s.", "Our DFT code, r²SCAN relaxation, 2 runs (4 atoms, 5 steps): 7 s (8×8×8 k-mesh) and 17 s (15×15×15 k-mesh) on 4 vCPUs (AMD EPYC).", "Our DFT code, r²SCAN single point with band energies (4 atoms, 9×9×9 k-mesh, bands at 108 k-points): 8 s on 4 vCPUs (AMD EPYC).", "Our DFT code, r²SCAN single point with density of states (4 atoms, 2,000 k-points): 8 s on 4 vCPUs (AMD EPYC).", "Our DFT code, r²SCAN+SOC single point with density of states (4 atoms, 2,000 k-points): 8 s on 16 vCPUs (AMD EPYC).", "Together these used 5.9 vCPU-minutes."]}}